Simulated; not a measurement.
{"formula": "YSc2PtAu2In3", "space_group": "Amm2", "property": "optical response and colour of a metal", "method": {"name": "r²SCAN", "program": "dft", "known_error": "In our tests on 21 metals, its reflectance near 633 nm missed the measured one by 4 percentage points in the median, but by 19 to 28 in copper, TiN and AuAl₂, and in an earlier test by 38 in VN."}, "notes": ["The spectrum is that of independent particles, without local fields or spin–orbit coupling. The free electrons' damping isn't calculated, but taken as 0.1 eV. The transitions between bands are smeared by 0.1 eV, and their lifetimes, which would smooth peaks and dips, are left out.", "A reflectance is a flat surface's at normal incidence, and the colour is that of its mirror reflection in daylight. They and ε are means over polarisations. The film is free-standing and has that mean ε, and the sunlight is AM1.5G. The sphere is far smaller than the wavelength, and a value for a range is a mean over photon energy. The dip is the lowest clear local minimum from 390 to 750 nm, and its place is only rough.", "r²SCAN puts the filled d bands of Au too high, so any transitions from them begin too low, in a true metal by some tenths of an eV.", "The lowest plasmon is taken as the first energy at which ε₁ rises through zero with an ε₂ under 2, or under 5 if that zero is sharp. The strongest peak of energy loss can lie far higher. Over 8 eV ε₁ often grazes zero, so the plasmon can be many eV wide, and another zero could have counted. Its energy hasn't been tested against measurement."], "structure": {"cell": {"a": 3.756, "b": 13.209, "c": 7.585}, "sites": [["Y", "2a", 0, 0, 0], ["Sc", "4d", 0, 0.1979, 0.4032], ["Pt", "2a", 0, 0, 0.5969], ["Au", "4e", 0.5, 0.1703, 0.1023], ["In", "2b", 0.5, 0, 0.3395], ["In", "4e", 0.5, 0.133, 0.7299]], "relaxed_in": "r²SCAN", "starting_structure": "a calculated one from the Open Quantum Materials Database"}, "values": {"unscreened_plasma_energy_of_free_electrons_eV": 3.53, "least_unscreened_plasma_energy_over_polarisations_eV": 2.23, "polarisation_of_plasmon_and_onset": "along a", "lowest_plasmon_eV": 11.51, "interband_onset_eV": null, "reflectance_percent": {"450 nm": 45, "550 nm": 54, "633 nm": 53, "650 nm": 53}, "permittivity_at_633_nm": {"ε1": 2.0, "ε2": 23}, "dip_in_reflectance": {"wavelength_nm": 440, "reflectance_percent": 44}, "interband_ε2": {"0.5 eV": 16, "0.75 eV": 20, "1 eV": 32, "1.25 eV": 24, "1.5 eV": 26, "2 eV": 22, "3 eV": 14, "5 eV": 7.8}, "colour_CIELAB": {"L*": 78, "a*": -3, "b*": 8, "C*": 9}, "sunlight_absorbed_by_an_opaque_piece_percent": 45, "daylight_through_a_10_nm_film_percent": 23, "width_of_hyperbolic_range_eV": 0.25, "absorption_of_a_small_sphere_in_water_um2_per_um3": {"400 to 700 nm": 15, "700 to 1350 nm": 5.0}, "mean_interband_ε2_from_800_to_2500_nm": 24}, "ground_state": {"method": "r²SCAN", "program": "dft", "energy_above_hull_meV_per_atom": 8, "magnetic_order": "none"}, "notes_on_the_results": {"notes": ["The free electrons' plasma energy is 3.53 eV (5.2 along a, 2.3 along b and 2.2 along c). The plasmon is given for light polarised along a, where the crystal conducts best. That polarisation's ε₁ first rises through zero at 1.13 eV, but with an ε₂ of 17 that is too damped to count as a plasmon. The lowest zero that is sharp, or has little loss, is the plasmon at 11.51 eV.", "Up to 8 eV, the mean ε₂ of the transitions between bands has a local peak of 32 at 1.0 eV. For light polarised along a, the ε₂ of the transitions between bands is already over 1 at 0.3 eV, the lowest energy that is looked at, so no onset is given. A clear window, in which it stays under 1 just above the plasmon, is looked for only where the plasmon lies under 5 eV.", "At 633 nm, by axis, ε is 2.9 + 15i along a, 3.6 + 28i along b and −0.66 + 26i along c. Depending on the polarisation, it reflects 45% along a, 57% along b and 58% along c, a contrast of 13 points.", "The absorption of a small sphere of it in water has no strong, clear peak between 0.5 and 5 eV, but rises to 65 μm² per μm³ by 5 eV. The sphere's plasmon needs ε₁ near −3.5 and a small ε₂.", "From 0.56 eV to 0.81 eV the crystal is hyperbolic: ε₁ is negative for one polarisation and positive for another, and in both larger in size than ε₂. The loss matters least at 0.68 eV, where ε is −38 + 17i along a, 30 + 23i along b and 28 + 22i along c. Its lower end is set by the positive ε₁, and just beyond it ε is 20 + 20i along b. Its upper end is set by the negative ε₁, and just beyond it ε is −18 + 18i along a."]}, "run_times": {"this_property": ["r²SCAN single point with independent-particle optics (9 atoms, 360 k-points, 180-point k-mesh for the optics, 140 bands, k·p interpolation between the k-points): 2.4 min on 4 vCPUs (AMD EPYC)."]}}